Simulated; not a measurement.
{"formula": "Ni3AsS", "space_group": "Pmc2_1", "property": "orbital make-up of the electronic states", "method": {"name": "r²SCAN, with Löwdin's projections of the states", "program": "our DFT code", "known_error": "In our tests on 61 crystals, our DFT code and VASP agreed within 0.05 eV on a centre and 1 point on a share nine times in ten, but another choice of orbitals often changes a share by 10 to 60% of itself, and typically moves a centre by 0.1 eV, or by 0.3 for an early metal's d and 0.7 for a metal's p."}, "notes": ["Our DFT code projects the states on free atoms' orbitals, made orthogonal by Löwdin's method, and our own script averages over energy, so counts and shares are approximate.", "A shell's centre is the mean energy of the middle 80% of its filled states, over all its element's atoms, and its marks are the means around their 10% and 90% points. Its count includes its share of the bonds, so a formally empty shell has one too.", "Energies are from the Fermi level, and states are counted down to −12 eV, or −17 for As 4s, As 4p and S 3p. A shell may have gaps between its marks, so its centre is a mean and needn't be a level. Weight in a distant band can pull a mark far out, and the centre too.", "Densities of states are of both spins, and are converged to about 5%, except beside narrow peaks and in dips. Those at the Fermi level are averaged over about 0.1 eV, so beside a steep edge they take in its tail.", "The rest of the states lies in shells that aren't named, such as most elements' outer s, or in no orbital, as between the atoms. Most metals' empty p shells aren't projected on, so their neighbours' counts and shares take in part of that weight."], "values": {"filled_shells": {"Ni 3d": {"electrons_per_atom": 8.8, "centre_eV": -2.3, "lower_mark_eV": -4.5, "upper_mark_eV": -1.0}, "As 4s": {"electrons_per_atom": 1.7, "centre_eV": -12.43, "lower_mark_eV": -13.3, "upper_mark_eV": -6.8}, "As 4p": {"electrons_per_atom": 3.7, "centre_eV": -5.0, "lower_mark_eV": -7.2, "upper_mark_eV": -1.9}, "S 3p": {"electrons_per_atom": 4.6, "centre_eV": -5.46, "lower_mark_eV": -7.1, "upper_mark_eV": -1.7}}, "states_at_the_fermi_level_per_eV_per_atom": 0.73, "mean_states_per_eV_per_atom_in_ranges_from_the_fermi_level": {"−1.5 to 0 eV": 0.86, "−0.3 to 0 eV": 0.73, "0 to 0.3 eV": 0.62, "0 to 1.5 eV": 0.57}, "shares_at_the_fermi_level_percent": {"Ni 3d": 68, "S 3p": 14, "As 4p": 10, "As 4s": 2, "the rest": 5}, "states_at_the_fermi_level_per_eV_per_atom_of_its_element": {"Ni 3d": 0.83, "As 4s": 0.072, "As 4p": 0.37, "S 3p": 0.53}}, "structure": {"cell": {"a": 3.645, "b": 6.471, "c": 5.835}, "sites": [["Ni", "2a", 0, 0.0876, 0], ["Ni", "2a", 0, 0.3178, 0.4043], ["Ni", "2b", 0.5, 0.1955, 0.672], ["As", "2b", 0.5, 0.1469, 0.2652], ["S", "2a", 0, 0.3646, 0.7763]], "relaxed_in": "r²SCAN", "starting_structure": "a calculated one from the Alexandria database"}, "ground_state": {"method": "r²SCAN", "program": "our DFT code", "energy_above_hull_meV_per_atom": 42, "magnetic_order": "none"}, "notes_on_the_results": {"notes": ["Within 1.5 eV of the Fermi level the density of states, per eV and atom and averaged over about 0.1 eV, is highest (2.08) at the lower end of that range. Within 1.5 eV of the Fermi level it is lowest (0.40) at +0.85 eV."]}, "run_times": {"this_property": ["Our DFT code, r²SCAN single point with density of states (10 atoms, 360 k-points, 1,980-point k-mesh for the density of states): 35 s on 16 vCPUs (AMD EPYC)."]}}